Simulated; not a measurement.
{"formula": "Y4AuAl12", "space_group": "Im-3m", "property": "optical response and colour of a metal", "method": {"name": "r²SCAN", "program": "dft", "known_error": "In our tests on 21 metals, its reflectance near 633 nm missed the measured one by 4 percentage points in the median, but by 19 to 28 in copper, TiN and AuAl₂, and in an earlier test by 38 in VN."}, "notes": ["The spectrum is that of independent particles, without local fields or spin–orbit coupling. The free electrons' damping isn't calculated, but taken as 0.1 eV. The transitions between bands are smeared by 0.1 eV, and their lifetimes, which would smooth peaks and dips, are left out.", "A reflectance is a flat surface's at normal incidence, and the colour is that of its mirror reflection in daylight. They and ε are means over polarisations. The film is free-standing and has that mean ε, and the sunlight is AM1.5G. The sphere is far smaller than the wavelength, and a value for a range is a mean over photon energy.", "The lowest plasmon is taken as the first energy at which ε₁ rises through zero with an ε₂ under 2, or under 5 if that zero is sharp. The strongest peak of energy loss can lie far higher. Over 8 eV ε₁ often grazes zero, so the plasmon can be many eV wide, and another zero could have counted. Its energy hasn't been tested against measurement."], "structure": {"cell": {"a": 8.661}, "sites": [["Y", "8c", 0.25, 0.25, 0.25], ["Au", "2a", 0, 0, 0], ["Al", "12d", 0.25, 0, 0.5], ["Al", "12e", 0.301, 0, 0]], "relaxed_in": "r²SCAN", "starting_structure": "a calculated one from the Alexandria database"}, "values": {"unscreened_plasma_energy_of_free_electrons_eV": 3.56, "lowest_plasmon_eV": 14.66, "interband_onset_eV": null, "reflectance_percent": {"450 nm": 61, "550 nm": 62, "633 nm": 59, "650 nm": 59}, "permittivity_at_633_nm": {"ε1": -0.14, "ε2": 29}, "interband_ε2": {"0.5 eV": 101, "0.75 eV": 43, "1 eV": 37, "1.25 eV": 34, "1.5 eV": 33, "2 eV": 29, "3 eV": 18, "5 eV": 7.9}, "plasmonic_quality_−ε1/ε2_at_633_nm": 0.0, "colour_CIELAB": {"L*": 83, "a*": -1, "b*": 0, "C*": 1}, "sunlight_absorbed_by_an_opaque_piece_percent": 37, "daylight_through_a_10_nm_film_percent": 15, "absorption_of_a_small_sphere_in_water_um2_per_um3": {"400 to 700 nm": 11, "700 to 1350 nm": 4.2}, "mean_interband_ε2_from_800_to_2500_nm": 42}, "ground_state": {"method": "r²SCAN", "program": "dft", "energy_above_hull_meV_per_atom": 19, "magnetic_order": "none"}, "notes_on_the_results": {"notes": ["The mean ε₁ first rises through zero at 1.32 eV, but with an ε₂ of 33 that is too damped to count as a plasmon. The lowest zero that is sharp, or has little loss, is the plasmon at 14.66 eV.", "The mean ε₂ of the transitions between bands is already over 1 at 0.3 eV, the lowest energy that is looked at, so no onset is given. A clear window, in which it stays under 1 just above the plasmon, is looked for only where the plasmon lies under 5 eV.", "The absorption of a small sphere of it in water has no strong, clear peak between 0.5 and 5 eV, but rises to 64 μm² per μm³ by 5 eV. The sphere's plasmon needs ε₁ near −3.5 and a small ε₂."]}, "run_times": {"this_property": ["r²SCAN single point with independent-particle optics (17 atoms, 6×6×6 k-mesh, 114 empty bands): 12 min on 4 vCPUs (AMD EPYC)."]}}